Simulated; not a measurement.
{"property": "adsorption energy beyond DFT", "adsorbate": "SiMe3Cl", "adsorbate_name": "chlorotrimethylsilane", "adsorbate_formula": "C3H9ClSi", "surface": "bare anatase TiO₂(101)", "series": ["Adsorption of trimethylsilyl compounds, Me3SiX, on bare anatase TiO₂(101), changing the group X", "Adsorption of the methylchlorosilanes on bare anatase TiO₂(101), changing the number of Cl", "Adsorption of SiMe3Cl on bare oxides, changing the oxide", "Adsorption of SiMe3Cl on bare TiO₂ and SrTiO₃, changing the form and face"], "definition": "The energy of the slab with one adsorbate, less those of the relaxed clean slab and the free adsorbate, so that a negative one means binding. It has no zero-point, thermal or spin–orbit term.", "slab": "The slab was cut from the bulk crystal, with 4 corrugated layers, of which the lowest is held. Its back is bare and relaxed. Its cell has 96 O and 48 Ti, and one adsorbate on one side, which is 0.86 per nm².", "structures": "A value beyond DFT is from single points on r²SCAN+rVV10's lattice and structures, and not at its own minimum. The structure with the adsorbate is the lowest found in which it stays whole, from poses that learned potentials proposed. Its Cl is bonded to 1 Ti of the surface.", "methods": {"RPA": "Exact exchange and the RPA's correlation on PBEsol's orbitals, with PAW, cutoffs of 570 eV for the orbitals and 200 eV for the response, and the DFT code's own corrections for that cutoff and for the mesh. It takes the whole slab, without spin, in a cell 30 Å high, with the Γ point, and the free adsorbate in a box. rSE adds renormalised single excitations.", "the functionals": "Plane-wave PAW DFT, with a dipole correction and Gaussian smearing of 0.01 eV, extrapolated to none. r²SCAN+rVV10 relaxed the slabs at a cutoff of 570 eV with the Γ point. rev-vdW-DF2, RPBE-D3, HSE06-D3 and ωB97M-V are self-consistent single points on those structures, at 510 eV (570 for ωB97M-V). D3 is the dftd3 library's, with zero damping for RPBE and Becke–Johnson damping for HSE06. The free adsorbate is in a box, at Γ, relaxed from a conformer that the learned potential OrbMol chose. The DFT code's cutoffs are the middle of a smooth edge, and its single points have its search for lower electronic states. The slab's runs have no spin, and that with the adsorbate was tested for a magnetic state."}, "known_errors": {"beyond DFT": "This sort of face and adsorbate is unchecked against measurements. Against 13 measured energies of small molecules on bare TiO₂, RPA+rSE erred by 0.23 eV (29%) on average, nearly all by binding too strongly, which missed our marks; RPA erred by 0.06 eV (8%) on average, which met our marks; r²SCAN+rVV10 erred by 0.14 eV (18%) in the same cases. rSE can overshoot in bonds to a metal with an empty d shell. In 76 adsorptions on covalent faces, mostly weak ones (with a median of 0.4 eV), correcting a cluster to CCSD(T) moved RPA+rSE by 0.03 eV (6%) on average, and the RPA alone lay 0.09 eV (17%) from the result. In tests of convergence alone, a finer mesh or a higher response cutoff moved the RPA by 0.01 eV (1%) on average.", "the functionals": "Against 25 measured energies of small molecules on bare MgO, TiO₂ and ZnO, r²SCAN+rVV10 passed our check. It missed them by 0.12 eV on average (20% of their mean), always binding too strongly, and changes between like cases by 0.08 eV (23%). The other methods' errors in the energies were 9% in rev-vdW-DF2, 17% in RPBE-D3, 24% in HSE06-D3 and 19% in ωB97M-V. None of those adsorbates had Cl or Si, so this case counts as unchecked. In 76 adsorptions of molecules on silicon and, less often, its oxide and nitride, mostly weak ones, the mean differences from our values corrected to CCSD(T) were 8% (0.05 eV) for r²SCAN+rVV10, 10% for rev-vdW-DF2, 12% for ωB97M-V, 15% for RPBE-D3 and 17% for HSE06-D3. In 70 random cases, two searches that were at least as thorough as this one differed by over 0.05 eV in five (by up to 1.2 eV, or about 50%), and in a sixth only one of them found a minimum with the molecule whole. So a lower structure is missed in a few per cent or more. In 25 cases, 1.3 to 2 times the area moved the energy by 0.02 eV on average (1%), and 0.19 at most. In 27 cases on nine crystalline faces, a slab half as thick again moved it by 0.01 eV on average (1%) and 0.08 at most, but on rutile TiO₂(110) the thickness moved it by up to 0.3 eV (12%)."}, "notes": ["In r²SCAN+rVV10 the search also met a lower product of a reaction, so the whole adsorbate is at best metastable."], "adsorption_energy_eV": {"RPA+rSE": -0.83, "RPA": -0.58, "r²SCAN+rVV10": -0.75, "rev-vdW-DF2": -0.61, "RPBE-D3": -0.66, "HSE06-D3": -0.89, "ωB97M-V": -0.8}, "agreement": "All the methods agree on the sign.", "parts_of_RPA+rSE_eV": {"without_correlation": 0.47, "RPA_correlation": -1.05, "single_excitations": -0.25}, "structure": {"about": "In Å, from the slab's nearest atom, with z along the outward normal.", "cell_ang": [[11.325, 0.0, 0.0], [0.0, 10.247, 0.0], [0.0, 0.0, 34.0]], "adsorbate": ["Si 0.18 3.11 2.89", "C 0.50 2.46 4.60", "H -0.31 2.77 5.27", "H 0.55 1.37 4.60", "H 1.44 2.85 5.00", "C -1.38 2.37 2.17", "H -2.00 3.15 1.72", "H -1.18 1.57 1.46", "H -1.99 1.93 2.97", "C 0.18 4.96 2.81", "H 0.00 5.30 1.78", "H -0.63 5.35 3.43", "H 1.12 5.37 3.15", "Cl 1.86 2.42 1.80"], "nearest_atoms_of_the_slab": ["O 0.00 0.00 0.00", "O 1.89 5.14 0.05", "O -1.88 5.11 0.02", "Ti -1.89 3.50 -0.86", "Ti 1.90 3.50 -0.77", "O -0.01 3.02 -0.68", "O -3.77 2.99 -0.62", "O -1.88 1.55 -1.41", "Ti 0.02 1.17 -1.43", "O 3.80 3.00 -0.64", "O 1.90 1.56 -1.42", "O -3.76 -0.02 0.02", "O 0.01 6.68 -1.39", "O 3.78 -0.01 0.01", "Ti -1.88 6.29 -1.39", "Ti 1.90 6.28 -1.39", "Ti -3.77 1.16 -1.39"]}, "run_times": ["the RPA on PBEsol's orbitals, in the DFT code, 2 runs (144 to 158 atoms): 90 to 93 s each on one H200.", "the RPA on PBEsol's orbitals, for the free adsorbate, in the DFT code (14 atoms): 30 s on one H200."]}